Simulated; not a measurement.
{"step": "CH3CCH2* → CH2CCH2* + H*", "face": "RhAl(110)", "about": "Part of a network of reactions for the thermal atomic layer deposition of RhAl on itself. The slab was cut from the crystal at rev-vdW-DF2's lattice (a = 2.990 Å), and is 6.4 Å thick, with its lowest 50% of atoms held and Al and Rh outermost. In rev-vdW-DF2 it had the lowest surface energy of 8 endings of 5 low-index faces that aren't polar, each in its smallest cell, at chemical potentials midway between those of the film's equilibria with its two neighbouring solids. In rev-vdW-DF2's tests of this slab with Cl, CO and an adatom, a finer k-mesh than the energies' moved an energy of adsorption by up to 0.04 eV (2.3%), a wider cell (where the site was the same) by 0.009 eV (0.5%), and more held layers by 0.06 eV (3.7%), where the percentages are of those energies' mean size.", "method": "Plane-wave PAW DFT in our DFT code. rev-vdW-DF2 made the structures and vibrations, from starts that learned potentials proposed, and r²SCAN+rVV10, optB88-vdW and RPBE are single points on those structures. optB88-vdW is close kin to rev-vdW-DF2, so their agreement shows little, and RPBE has no dispersion, so it binds large fragments too weakly. A star marks what is adsorbed. Each fragment is alone in its cell on a clean face, where a film that grows is crowded and rough. Energies are electronic, with no zero-point energy unless they say so. The slab is Al32Rh32, with its lowest 32 atoms held, in a cell of 1.01 nm² by 22.5 Å, with a dipole correction. Its k-mesh is 2×2 shifted for structures and 3×3 for energies, which are extrapolated from a Gaussian smearing of 0.2 eV. Each energy had a search for lower electronic states. rev-vdW-DF2's also tested for a magnet, and the other methods have spin only where it found one. Wavenumbers are with the slab held still, so by the reduced mass the stretch of a bond to one of its atoms is too low, by up to about half where that atom is much the lighter. Reactants and products are each at their lowest found, and apart, from runs that aren't among those timed here. Atoms count as bonded within 1.22 times the sum of their covalent radii plus 0.1 Å, and hollows of different stacking aren't told apart.", "search": "The learned potential PET-MAD began 18 scans and 40 guesses with the bonds half made, and refined the lowest, which it also tried at 24 other places. Another learned potential climbed from 32 copies of the lowest tops. DFT tried 3 of the lowest paths, and a lower one may exist. Moves between sites and conformers are taken to be faster than the step. One calculator jumped between all these structures, which is the likely cause of any warning on its trajectory's energy.", "known_errors": ["Against 15 barriers of small molecules on Ru, Rh, Ir and NiAl, derived from measurements (three are those of functionals that match molecular beams, one of them RPBE), the mean absolute error was 0.41 eV (46% of the mean size) in rev-vdW-DF2, 0.50 (55%) in r²SCAN+rVV10, 0.35 (39%) in optB88-vdW and 0.16 (18%) in RPBE. On average rev-vdW-DF2 put the 7 from the gas 0.56 eV (77%) too low, the 5 splittings on the surface 0.29 eV (31%) too low and the 3 recombinations 0.28 eV (22%) too high. In rev-vdW-DF2, 29 differences between them of over 0.2 eV (0.87 on average) were 58% off, and 86% had the right sign. So rev-vdW-DF2 missed our pass mark (0.2 eV and 25%, with differences under 50% off and 85% right in sign). RPBE met it. Trends between faces are barely tested. No measured case had a halogen, a precursor or a large ligand, or was on Mo or a silicide.", "A random 162 steps were searched again on PET-MAD alone, about three times as hard and from another seed. In rev-vdW-DF2 its top was over 0.1 eV lower (about 14% of a typical barrier) in 24, and that much higher in 11. Only 10 of the lower ones were converged saddles that lead to the products, and those were at most 0.5 eV lower.", "As a test of the program alone, VASP made r²SCAN+rVV10 single points on the same structures for 1099 steps of smaller fragments without spin. Its barriers differed from our DFT code's by a mean 0.004 eV (0.6% of their mean size), and by at most 0.03."], "outcome": "The top is a saddle that was converged on DFT's forces, with a negative curvature along its mode. DFT relaxations from its two sides gave the structures before and after it. Those could stop at 0.05 eV/Å, so either may be a shelf and no true minimum.", "top_above_the_reactants_eV": {"rev-vdW-DF2": 0.44, "r²SCAN+rVV10": 0.41, "optB88-vdW": 0.44, "RPBE": 0.61, "range": "0.20 eV, 42% of their mean size (0.03 eV without RPBE)"}, "reaction_energy_eV": {"rev-vdW-DF2": -0.11, "r²SCAN+rVV10": -0.13, "optB88-vdW": -0.12, "RPBE": 0.09, "range": "0.22 eV, 196% of their mean size (0.02 eV without RPBE)", "signs": "differ, but only by RPBE's"}, "rates": {"about": "By transition-state theory, at kT/h over the highest in free energy of the top and the two sides, with no tunnelling, diffusion or count of equivalent paths. Where two fragments meet, a constant is per site, and is to be multiplied by both coverages. The adsorbate's atoms vibrate harmonically on a rigid slab, with imaginary modes and those under 50 cm⁻¹ raised to that, which understates the entropy of what is loosely bound.", "°C": [200, 300, 400], "forward": {"rev-vdW-DF2_zero_point_change_to_the_top_eV": -0.13, "rev-vdW-DF2_prefactor_over_the_top_at_300_°C_per_s": "3.5e+12", "log10_rate_constant_per_s": {"rev-vdW-DF2": [9.1, 9.8, 10.2], "r²SCAN+rVV10": [9.5, 10.1, 10.5], "optB88-vdW": [9.1, 9.8, 10.2], "RPBE": [7.4, 8.3, 9.0], "range": [2.1, 1.8, 1.5], "range_without_RPBE": [0.4, 0.3, 0.3]}}, "backward": {"rev-vdW-DF2_zero_point_change_to_the_top_eV": 0.01, "rev-vdW-DF2_prefactor_over_the_top_at_300_°C_per_s": "8.6e+12", "log10_rate_constant_per_s": {"rev-vdW-DF2": [6.9, 8.0, 8.8], "r²SCAN+rVV10": [7.0, 8.1, 8.8], "optB88-vdW": [6.8, 7.9, 8.6], "RPBE": [7.3, 8.3, 9.0], "range": [0.5, 0.4, 0.4], "range_without_RPBE": [0.2, 0.2, 0.2]}}}, "in_rev-vdW-DF2": {"apart": {"CH3CCH2*": "C to 1 Rh; C to 1 Al and 2 Rh", "CH2CCH2*": "C to 1 Rh (×2); C to 1 Al and 2 Rh", "H*": "H to 1 Al and 2 Rh"}, "along_the_path": {"before": {"eV_against_the_top_on_the_structures_mesh": -0.4, "parting_C5–H6_Å": 1.13, "bonded": "C to 1 Rh; C to 1 Al and 1 Rh; H to 1 Rh"}, "top": {"eV_against_the_top_on_the_structures_mesh": 0.0, "parting_C5–H6_Å": 1.61, "bonded": "C to 1 Rh (×2); C to 1 Al and 1 Rh; H to 1 Rh"}, "after": {"eV_against_the_top_on_the_structures_mesh": -0.44, "parting_C5–H6_Å": 2.49, "bonded": "C to 1 Rh (×2); C to 1 Al and 1 Rh; H to 1 Al and 2 Rh"}}, "at_the_top": {"bonds_to_the_slab_Å": {"C1–Rh(s)": [2.2], "C4–Al(s)": [2.0], "C4–Rh(s)": [2.46], "C5–Rh(s)": [2.26], "H6–Rh(s)": [1.64]}, "own_bonds_Å": {"C1–H2": 1.1, "C1–H3": 1.1, "C1–C4": 1.43, "C4–C5": 1.46, "C5–H7": 1.09, "C5–H8": 1.1}, "bader_charge_e": -0.87, "bader_charges_e": {"C1": -0.13, "H2": 0.01, "H3": 0.01, "C4": -0.65, "C5": -0.11, "H6": -0.06, "H7": 0.03, "H8": 0.03}, "work_function_eV": {"clean": 5.05, "with_it": 4.59}, "d_band_centre_of_the_bonded_atoms_when_clean_eV": -1.61, "largest_move_of_a_slab_atom_Å": 0.26, "wavenumbers_cm-1": "769i 101 197 205 318 342 368 475 529 711 827 890 940 1007 1093 1159 1255 1422 1439 1828 2934 2964 3028 3039", "structure_Å": "C1 0.00 0.00 2.05; H2 -0.11 1.07 2.26; H3 0.72 -0.49 2.72; C4 -1.17 -0.72 1.64; C5 -1.41 -2.07 2.14; H6 -1.09 -3.46 1.40; H7 -2.44 -2.27 2.45; H8 -0.69 -2.41 2.91; Rh(s) 0.51 -0.21 -0.09; Al(s) -2.32 -0.03 0.17; Rh(s) -1.26 -2.68 -0.03"}}, "run_times": ["a search for a fragment's poses with the learned potential PET-MAD (72 atoms): 224 s on 16 vCPUs (AMD EPYC).", "a search for a step's saddles with the learned potential PET-MAD (72 atoms): 527 s on 16 vCPUs (AMD EPYC).", "rev-vdW-DF2 search for a saddle and its ends in our DFT code, with the learned potential PET-MAD choosing the steps (72 atoms): 477 s on 16 vCPUs (AMD EPYC).", "rev-vdW-DF2 relaxation of a slab in our DFT code (64 atoms): 21 s on 16 vCPUs (AMD EPYC).", "rev-vdW-DF2 single point on a slab in our DFT code, with a search for lower electronic states, 3 runs (64 to 72 atoms): 12 to 194 s each on 16 vCPUs (AMD EPYC).", "r²SCAN+rVV10 single point on a slab in our DFT code, with a search for lower electronic states, 2 runs (64 to 72 atoms): 55 to 77 s each on 16 vCPUs (AMD EPYC).", "optB88-vdW single point on a slab in our DFT code, with a search for lower electronic states, 2 runs (64 to 72 atoms): 19 to 89 s each on 16 vCPUs (AMD EPYC, Intel Xeon).", "RPBE single point on a slab in our DFT code, with a search for lower electronic states, 2 runs (64 to 72 atoms): 16 to 30 s each on 16 vCPUs (AMD EPYC).", "searches for saddles and their ends with a learned potential, and not DFT (72 atoms): 26 s on one shared H100.", "rev-vdW-DF2 force constants of an adsorbate by finite differences in our DFT code, 2 runs (72 atoms): 795 to 1,045 s each on 16 vCPUs (Intel Xeon)."]}